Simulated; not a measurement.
{"material": "YNi on 6H-SiC(000-1)", "family": "contacts to silicon carbide", "design": {"semiconductor": "6H-SiC", "face": "(000-1)", "contact": "YNi"}, "name": "YNi on 6H-SiC(000-1)", "semiconductor": "6H-SiC", "semiconductor_face": "(000-1)", "contact": "YNi", "contact_structure": "relaxed from COD 2106095", "contact_space_group": "Pnma", "spin": "none, so any magnetic order is left out", "terminating_element": null, "segregated_element": null, "method": "Periodic cells of alternating semiconductor and contact, each with two interfaces and its own orientation of the contact, which takes the strain. The learned potential PET-MAD chose each cell's endings and arrangement. Our DFT code then relaxed all but the semiconductor's middle in r²SCAN (PAW, 480 eV). A barrier joins r²SCAN's Fermi level to the bulk's HSE06 band edges through the electrostatic potential in that middle, with spin–orbit coupling in the valence edge. It is the named face's, and the interface energy is the mean of that face's and the opposite one's. The interface energy is against the bulk semiconductor and the strained contact, whose strain energy is the learned potential's, at the chemical potentials given, which are in the middle of any range that is left free, and against the pure element for any added atoms. That with no reservoir has each cell at the potentials that favour it least, of those that the two crystals allow. A relaxation has settled once its forces are under 0.12 eV/Å and the next step promises under 0.03 eV, or once they are under 0.35 eV/Å and two steps have gained under 0.03 eV.", "check_against_measurements": {"summary": "This method failed its comparison with measurements on such contacts. Against 8 published barriers of cleanly laid or reacted contacts on bare 6H-SiC, it was 0.39 eV off (root mean square), and 0.18 eV too high on average. Seven more, on oxygen-covered 3C-SiC, were 0.71 eV too low. Over all 15, the difference between two contacts was 0.51 eV off, which is worse than the 0.41 eV of predicting none, and had the right sign in only 12 of 23 pairs that differ by 0.2 eV or more. Most compounds, and interface energies, are unchecked. The calculated gaps are 0.11 to 0.14 eV under the measured ones in Hara's thesis (Kyoto University). So these values are this method's, and aren't known to be a real contact's.", "properties": {}}, "notes": ["on this polar face the barrier is rough, as the potential's slope in the semiconductor's middle is followed in a straight line to the face", "every interface is clean and at 0 K; the search lets the outer 3 to 4 Å of each crystal mix, which for a reactive metal can take up most or all of the contact, as that may be only 11 Å thick", "the search is short and can miss the lowest arrangement, and the barriers have no image lowering or band bending", "the k-mesh is shifted to leave out the zone's centre, so states at a band's very edge aren't sampled; a negative barrier means that the Fermi level lies in the band, and its size is rough", "VASP supplied the band edges' small steps from the k-mesh to the true extrema, and the spin–orbit shift", "the search could add or remove outer atoms, so the element that meets the contact needn't be the one that usually ends this face"], "electron_barrier_eV": 1.45, "hole_barrier_eV": 1.46, "hse06_band_gap_eV": 2.91, "interface_energy_J_per_m2": 1.01, "interface_energy_with_no_reservoir_J_per_m2": 1.28, "values_are": "means over the cells", "cells_without_a_result": 0, "barrier_standard_error_eV": 0.19, "barrier_standard_error_is": "from the 0.27 eV by which such a contact's cells usually scatter", "chemical_potentials_against_the_elements_eV": {"Si": -0.36, "C": -0.36, "Y": -0.39, "Ni": -0.39}, "cells": [{"contact_face": "(100)", "contact_strains_percent": [0.8, -2.9], "area_angstrom2": 65.6, "formula": "C72Ni26Si73Y30", "electron_barrier_eV": 1.5, "hole_barrier_eV": 1.41, "interface_energy_J_per_m2": 0.91, "rough_electron_barrier_at_the_opposite_face_eV": 0.86, "k_mesh": [6, 2, 1], "largest_force_eV_per_angstrom": 0.049, "relaxation_settled": true, "thickest_mixed_layer_angstrom": 0.8, "contact_atoms": 56, "contact_atoms_over_3.6_angstrom_from_the_semiconductors": 41, "structure_from_the_learned_potential": {"lattice_angstrom": [[4.615, 2.664, 0.0], [-6.153, 10.658, 0.0], [3.776, -2.556, 40.153]], "species": ["Ni", "Ni", "Ni", "Y", "Y", "Y", "Y", "Y", "Y", "Si", "Ni", "Ni", "Si", "Si", "Si", "Si", "Si", "Si", "Si", "Si", "C", "C", "C", "C", "C", "C", "C", "C", "Si", "Si", "Si", "Si", "Si", "Si", "Si", "Si", "C", "C", "C", "C", "C", "C", "C", "C", "Si", "Si", "Si", "Si", "Si", "Si", "Si", "Si", "C", "C", "C", "C", "C", "C", "C", "C", "Si", "Si", "Si", "Si", "Si", "Si", "Si", "Si", "C", "C", "C", "C", "C", "C", "C", "C", "Si", "Si", "Si", "Si", "Si", "Si", "Si", "Si", "C", "C", "C", "C", "C", "C", "C", "C", "Si", "Si", "Si", "Si", "Si", "Si", "Si", "Si", "C", "C", "C", "C", "C", "C", "C", "C", "Si", "Si", "Si", "Si", "Si", "Si", "Si", "Si", "C", "C", "C", "C", "C", "C", "C", "C", "Si", "Si", "Si", "Si", "Si", "Si", "Si", "Si", "C", "C", "C", "C", "C", "C", "C", "C", "Si", "Si", "Si", "Si", "Si", "Si", "Si", "Si", "C", "C", "C", "C", "C", "C", "C", "C", "Y", "Y", "Y", "Y", "Y", "Y", "Ni", "Ni", "Ni", "Ni", "Ni", "Ni", "Y", "Y", "Y", "Y", "Y", "Y", "Ni", "Ni", "Ni", "Ni", "Ni", "Ni", "Y", "Y", "Y", "Y", "Y", "Y", "Ni", "Ni", "Ni", "Ni", "Ni", "Ni", "Y", "Y", "Y", "Y", "Y", "Y", "Ni", "Ni", "Ni"], "cartesian_positions_angstrom": [[0.474, 2.501, -14.874], [-3.757, 9.828, -14.876], [-1.995, 5.967, -14.812], [0.15, 7.2, -14.04], [-1.394, 11.141, -13.616], [2.788, 3.898, -13.614], [1.482, 0.864, -12.808], [-0.263, 3.993, -12.759], [-2.835, 8.444, -12.76], [-2.434, 5.708, -12.54], [1.564, 6.254, -11.81], [0.035, 8.894, -11.812], [-3.021, 12.469, -10.52], [-0.039, 1.81, -10.496], [-4.608, 9.723, -10.496], [1.562, 4.468, -10.401], [-1.504, 9.781, -10.4], [-0.051, 7.079, -10.331], [-3.068, 7.028, -10.253], [-1.603, 4.491, -10.252], [1.554, 0.9, -9.915], [-0.013, 3.587, -9.829], [-3.056, 8.858, -9.828], [3.084, 3.562, -9.81], [-1.529, 11.553, -9.809], [1.509, 6.223, -9.665], [-0.011, 8.857, -9.664], [-1.538, 6.221, -9.63], [-4.611, 11.551, -7.965], [3.082, 3.555, -7.907], [-1.535, 11.553, -7.906], [-0.002, 3.558, -7.887], [-3.075, 8.881, -7.887], [1.53, 6.216, -7.808], [-0.006, 8.877, -7.808], [-1.538, 6.219, -7.77], [1.54, 2.66, -7.304], [-3.08, 10.664, -7.304], [-6.143, 10.666, -7.304], [-1.529, 2.66, -7.26], [-4.616, 8.005, -7.261], [-1.551, 8.005, -7.214], [0.002, 5.315, -7.213], [1.533, 7.991, -7.199], [-4.617, 8.005, -5.353], [-3.081, 10.665, -5.377], [-3.079, 5.328, -5.317], [-1.545, 8.003, -5.326], [-1.53, 2.657, -5.353], [0.004, 5.318, -5.325], [0.006, 0.003, -5.381], [1.543, 2.659, -5.376], [-1.544, 11.551, -4.739], [1.538, 0.888, -4.739], [-0.002, 8.891, -4.715], [-3.083, 8.893, -4.724], [1.545, 6.211, -4.715], [-1.535, 6.219, -4.711], [3.08, 3.545, -4.739], [0.006, 3.541, -4.724], [-1.538, 11.546, -2.831], [1.538, 0.888, -2.831], [0.0, 8.882, -2.831], [-3.077, 8.882, -2.831], [1.538, 6.217, -2.831], [-1.538, 6.217, -2.831], [3.077, 3.553, -2.831], [0.0, 3.553, -2.831], [-3.077, 12.434, -2.204], [0.0, 1.776, -2.204], [-1.538, 9.77, -2.204], [-4.615, 9.77, -2.204], [0.0, 7.105, -2.204], [-3.077, 7.105, -2.204], [1.538, 4.441, -2.204], [-1.538, 4.441, -2.204], [-3.077, 12.434, -0.317], [0.0, 1.776, -0.317], [-1.538, 9.77, -0.317], [-4.615, 9.77, -0.317], [0.0, 7.105, -0.317], [-3.077, 7.105, -0.317], [1.538, 4.441, -0.317], [-1.538, 4.441, -0.317], [-4.615, 7.993, 0.307], [-3.077, 10.658, 0.307], [-3.077, 5.329, 0.307], [-1.538, 7.993, 0.307], [-1.538, 2.664, 0.307], [0.0, 5.329, 0.307], [0.0, 0.0, 0.307], [1.538, 2.664, 0.307], [-4.615, 7.993, 2.2], [-3.077, 10.658, 2.2], [-3.077, 5.329, 2.2], [-1.538, 7.993, 2.2], [-1.538, 2.664, 2.2], [0.0, 5.329, 2.2], [0.0, 0.0, 2.2], [1.538, 2.664, 2.2], [-3.077, 12.434, 2.831], [0.0, 1.776, 2.831], [-1.538, 9.77, 2.831], [-4.615, 9.77, 2.831], [0.0, 7.105, 2.831], [-3.077, 7.105, 2.831], [1.538, 4.441, 2.831], [-1.538, 4.441, 2.831], [-3.08, 12.43, 4.73], [-0.001, 1.769, 4.727], [-1.544, 9.774, 4.72], [-4.619, 9.77, 4.728], [0.004, 7.106, 4.71], [-3.075, 7.109, 4.716], [1.541, 4.431, 4.72], [-1.532, 4.438, 4.715], [-1.542, 11.547, 5.366], [1.536, 0.884, 5.368], [-0.003, 8.887, 5.327], [-3.081, 8.885, 5.352], [1.544, 6.209, 5.326], [-1.533, 6.218, 5.329], [3.077, 3.546, 5.366], [0.002, 3.544, 5.352], [1.538, 6.201, 7.202], [-0.011, 8.885, 7.203], [-1.531, 6.219, 7.209], [0.007, 3.544, 7.243], [-3.078, 8.887, 7.244], [-1.543, 11.548, 7.264], [3.079, 3.542, 7.263], [1.54, 0.885, 7.266], [1.531, 7.986, 7.774], [0.005, 5.324, 7.828], [-1.537, 7.996, 7.83], [-1.539, 2.66, 7.862], [-4.616, 7.989, 7.864], [-3.08, 10.659, 7.895], [1.541, 2.654, 7.894], [0.006, -0.0, 7.912], [1.496, 7.964, 9.631], [-0.026, 5.344, 9.73], [-1.534, 7.958, 9.732], [3.029, 5.382, 9.754], [0.026, 10.584, 9.756], [1.55, 2.692, 9.805], [-3.044, 10.65, 9.807], [0.001, -0.002, 9.823], [-1.568, 6.196, 10.296], [-0.002, 3.595, 10.404], [1.504, 6.244, 10.397], [-3.037, 8.853, 10.408], [0.01, 8.833, 10.399], [-1.526, 11.52, 10.46], [3.063, 3.571, 10.459], [1.555, 0.895, 10.522], [-4.546, 9.43, 12.16], [-0.26, 2.006, 12.161], [-2.649, 5.585, 12.272], [-1.31, 8.894, 12.611], [0.888, 5.082, 12.609], [2.989, 1.725, 12.664], [-3.366, 7.592, 14.025], [-1.264, 3.954, 14.023], [0.768, 0.445, 14.123], [-1.082, 6.485, 14.33], [0.978, 2.887, 14.443], [-3.169, 10.068, 14.444], [1.136, 7.76, 15.474], [-0.906, 11.314, 15.506], [3.19, 4.219, 15.504], [-0.119, 4.687, 16.485], [-2.152, 8.217, 16.486], [1.959, 1.14, 16.563], [2.154, 5.998, 17.548], [0.121, 9.53, 17.54], [4.226, 2.452, 17.581], [0.001, 7.102, 18.03], [-2.048, 10.654, 18.049], [2.046, 3.575, 18.052], [-2.342, 5.748, 19.108], [-4.396, 9.304, 19.111], [-0.301, 2.216, 19.128], [0.981, 5.304, 20.12], [-1.061, 8.864, 20.09], [3.03, 1.766, 20.119], [-1.283, 3.999, 21.197], [-3.318, 7.563, 21.165], [0.768, 0.454, 21.196], [-1.162, 6.449, 21.654], [-3.207, 9.991, 21.655], [0.837, 2.859, 21.685], [1.178, 7.814, 22.686], [-0.854, 11.335, 22.687], [3.152, 4.193, 22.74], [-0.167, 4.708, 23.774], [-2.153, 8.239, 23.749], [1.936, 1.066, 23.776], [2.055, 6.08, 24.708], [0.228, 9.615, 24.83], [4.234, 2.306, 24.711]]}, "structure_relaxed_in_r2scan": {"lattice_angstrom": [[4.615, 2.664, 0.0], [-6.153, 10.658, 0.0], [3.769, -2.556, 40.153]], "species": ["Ni", "Ni", "Ni", "Y", "Y", "Y", "Y", "Y", "Y", "Si", "Ni", "Ni", "Si", "Si", "Si", "Si", "Si", "Si", "Si", "Si", "C", "C", "C", "C", "C", "C", "C", "C", "Si", "Si", "Si", "Si", "Si", "Si", "Si", "Si", "C", "C", "C", "C", "C", "C", "C", "C", "Si", "Si", "Si", "Si", "Si", "Si", "Si", "Si", "C", "C", "C", "C", "C", "C", "C", "C", "Si", "Si", "Si", "Si", "Si", "Si", "Si", "Si", "C", "C", "C", "C", "C", "C", "C", "C", "Si", "Si", "Si", "Si", "Si", "Si", "Si", "Si", "C", "C", "C", "C", "C", "C", "C", "C", "Si", "Si", "Si", "Si", "Si", "Si", "Si", "Si", "C", "C", "C", "C", "C", "C", "C", "C", "Si", "Si", "Si", "Si", "Si", "Si", "Si", "Si", "C", "C", "C", "C", "C", "C", "C", "C", "Si", "Si", "Si", "Si", "Si", "Si", "Si", "Si", "C", "C", "C", "C", "C", "C", "C", "C", "Si", "Si", "Si", "Si", "Si", "Si", "Si", "Si", "C", "C", "C", "C", "C", "C", "C", "C", "Y", "Y", "Y", "Y", "Y", "Y", "Ni", "Ni", "Ni", "Ni", "Ni", "Ni", "Y", "Y", "Y", "Y", "Y", "Y", "Ni", "Ni", "Ni", "Ni", "Ni", "Ni", "Y", "Y", "Y", "Y", "Y", "Y", "Ni", "Ni", "Ni", "Ni", "Ni", "Ni", "Y", "Y", "Y", "Y", "Y", "Y", "Ni", "Ni", "Ni"], "cartesian_positions_angstrom": [[0.518, 2.535, -14.85], [-3.702, 9.844, -14.848], [-2.003, 5.955, -14.838], [0.102, 7.168, -14.009], [-1.366, 11.153, -13.553], [2.82, 3.902, -13.555], [1.515, 0.876, -12.749], [-0.242, 3.986, -12.711], [-2.824, 8.459, -12.71], [-2.422, 5.71, -12.621], [1.583, 6.289, -11.799], [0.082, 8.888, -11.798], [-3.013, 12.472, -10.525], [-0.062, 1.808, -10.508], [-4.62, 9.702, -10.507], [1.583, 4.437, -10.423], [-1.52, 9.812, -10.422], [-0.057, 7.074, -10.353], [-3.079, 7.038, -10.238], [-1.599, 4.474, -10.237], [1.544, 0.892, -9.924], [-0.009, 3.582, -9.821], [-3.057, 8.861, -9.821], [3.088, 3.553, -9.772], [-1.534, 11.558, -9.771], [1.505, 6.204, -9.672], [-0.028, 8.861, -9.672], [-1.548, 6.212, -9.641], [-4.615, 11.547, -7.974], [3.084, 3.552, -7.897], [-1.536, 11.554, -7.897], [0.0, 3.558, -7.89], [-3.073, 8.881, -7.89], [1.527, 6.213, -7.816], [-0.01, 8.876, -7.816], [-1.54, 6.217, -7.779], [1.539, 2.658, -7.294], [-3.084, 10.663, -7.294], [-6.142, 10.665, -7.284], [-1.532, 2.663, -7.253], [-4.614, 8.001, -7.253], [-1.55, 8.0, -7.212], [-0.001, 5.316, -7.213], [1.529, 7.989, -7.202], [-4.616, 8.002, -5.353], [-3.083, 10.663, -5.376], [-3.082, 5.326, -5.322], [-1.547, 8.001, -5.328], [-1.531, 2.66, -5.353], [0.002, 5.318, -5.328], [0.007, 0.005, -5.376], [1.54, 2.657, -5.376], [-1.543, 11.55, -4.736], [1.539, 0.889, -4.733], [-0.004, 8.888, -4.714], [-3.082, 8.891, -4.721], [1.542, 6.211, -4.714], [-1.538, 6.218, -4.711], [3.077, 3.548, -4.736], [0.005, 3.544, -4.721], [-1.538, 11.546, -2.831], [1.538, 0.888, -2.831], [0.0, 8.882, -2.831], [-3.077, 8.882, -2.831], [1.538, 6.217, -2.831], [-1.538, 6.217, -2.831], [3.077, 3.553, -2.831], [0.0, 3.553, -2.831], [-3.077, 12.434, -2.204], [0.0, 1.776, -2.204], [-1.538, 9.77, -2.204], [-4.615, 9.77, -2.204], [0.0, 7.105, -2.204], [-3.077, 7.105, -2.204], [1.538, 4.441, -2.204], [-1.538, 4.441, -2.204], [-3.077, 12.434, -0.317], [0.0, 1.776, -0.317], [-1.538, 9.77, -0.317], [-4.615, 9.77, -0.317], [0.0, 7.105, -0.317], [-3.077, 7.105, -0.317], [1.538, 4.441, -0.317], [-1.538, 4.441, -0.317], [-4.615, 7.993, 0.307], [-3.077, 10.658, 0.307], [-3.077, 5.329, 0.307], [-1.538, 7.993, 0.307], [-1.538, 2.664, 0.307], [0.0, 5.329, 0.307], [0.0, 0.0, 0.307], [1.538, 2.664, 0.307], [-4.615, 7.993, 2.2], [-3.077, 10.658, 2.2], [-3.077, 5.329, 2.2], [-1.538, 7.993, 2.2], [-1.538, 2.664, 2.2], [0.0, 5.329, 2.2], [0.0, 0.0, 2.2], [1.538, 2.664, 2.2], [-3.077, 12.434, 2.831], [0.0, 1.776, 2.831], [-1.538, 9.77, 2.831], [-4.615, 9.77, 2.831], [0.0, 7.105, 2.831], [-3.077, 7.105, 2.831], [1.538, 4.441, 2.831], [-1.538, 4.441, 2.831], [-3.077, 12.434, 4.729], [0.002, 1.774, 4.727], [-1.541, 9.775, 4.72], [-4.616, 9.772, 4.727], [0.005, 7.108, 4.712], [-3.073, 7.111, 4.716], [1.543, 4.436, 4.72], [-1.531, 4.44, 4.716], [-1.539, 11.549, 5.36], [1.538, 0.888, 5.36], [0.0, 8.889, 5.327], [-3.077, 8.887, 5.35], [1.545, 6.214, 5.327], [-1.532, 6.22, 5.328], [3.08, 3.55, 5.36], [0.005, 3.549, 5.349], [1.542, 6.208, 7.206], [-0.006, 8.889, 7.206], [-1.524, 6.225, 7.212], [0.01, 3.552, 7.244], [-3.072, 8.89, 7.245], [-1.536, 11.551, 7.26], [3.082, 3.551, 7.259], [1.546, 0.892, 7.259], [1.538, 7.993, 7.78], [0.011, 5.332, 7.832], [-1.53, 8.001, 7.833], [-1.535, 2.668, 7.861], [-4.61, 7.994, 7.862], [-3.076, 10.665, 7.887], [1.545, 2.661, 7.886], [0.012, 0.006, 7.894], [1.506, 7.974, 9.631], [-0.012, 5.357, 9.735], [-1.519, 7.968, 9.736], [3.03, 5.39, 9.757], [0.03, 10.587, 9.759], [1.552, 2.693, 9.798], [-3.044, 10.656, 9.799], [0.002, 0.001, 9.805], [-1.552, 6.208, 10.303], [0.01, 3.599, 10.404], [1.515, 6.258, 10.407], [-3.031, 8.867, 10.406], [0.024, 8.84, 10.408], [-1.531, 11.533, 10.452], [3.069, 3.564, 10.45], [1.55, 0.895, 10.518], [-4.557, 9.425, 12.134], [-0.275, 2.003, 12.133], [-2.678, 5.562, 12.245], [-1.327, 8.839, 12.609], [0.832, 5.093, 12.606], [2.964, 1.715, 12.664], [-3.362, 7.59, 14.05], [-1.262, 3.957, 14.052], [0.801, 0.467, 14.132], [-1.15, 6.444, 14.393], [0.955, 2.881, 14.479], [-3.182, 10.05, 14.485], [1.099, 7.743, 15.463], [-0.918, 11.309, 15.488], [3.179, 4.213, 15.485], [-0.137, 4.668, 16.513], [-2.179, 8.205, 16.507], [1.948, 1.134, 16.582], [2.138, 5.984, 17.535], [0.097, 9.517, 17.531], [4.215, 2.445, 17.561], [0.008, 7.112, 18.046], [-2.028, 10.662, 18.064], [2.063, 3.58, 18.073], [-2.356, 5.749, 19.118], [-4.399, 9.297, 19.124], [-0.306, 2.21, 19.137], [0.967, 5.307, 20.134], [-1.067, 8.86, 20.136], [3.029, 1.754, 20.132], [-1.276, 4.015, 21.215], [-3.301, 7.574, 21.209], [0.786, 0.454, 21.212], [-1.18, 6.436, 21.722], [-3.227, 9.981, 21.721], [0.81, 2.844, 21.725], [1.166, 7.8, 22.71], [-0.872, 11.332, 22.711], [3.128, 4.181, 22.731], [-0.201, 4.696, 23.812], [-2.16, 8.233, 23.818], [1.908, 1.043, 23.811], [2.039, 6.049, 24.71], [0.236, 9.618, 24.882], [4.201, 2.306, 24.709]]}}, {"contact_face": "(001)", "contact_strains_percent": [-0.0, -2.0], "area_angstrom2": 57.4, "formula": "C63Ni23Si69Y23", "electron_barrier_eV": 1.4, "hole_barrier_eV": 1.5, "interface_energy_J_per_m2": 1.12, "rough_electron_barrier_at_the_opposite_face_eV": 0.64, "k_mesh": [4, 4, 1], "largest_force_eV_per_angstrom": 0.076, "relaxation_settled": true, "thickest_mixed_layer_angstrom": 0.0, "contact_atoms": 46, "contact_atoms_over_3.6_angstrom_from_the_semiconductors": 32, "structure_from_the_learned_potential": {"lattice_angstrom": [[6.153, 5.329, 0.0], [-7.692, 2.664, 0.0], [-4.1, -1.847, 40.322]], "species": ["Ni", "Y", "Y", "Ni", "Y", "Y", "Y", "Y", "Ni", "Ni", "Ni", "Si", "Si", "Si", "Si", "Si", "Si", "Si", "C", "C", "C", "C", "C", "C", "C", "Si", "Si", "Si", "Si", "Si", "Si", "Si", "C", "C", "C", "C", "C", "C", "C", "Si", "Si", "Si", "Si", "Si", "Si", "Si", "C", "C", "C", "C", "C", "C", "C", "Si", "Si", "Si", "Si", "Si", "Si", "Si", "C", "C", "C", "C", "C", "C", "C", "Si", "Si", "Si", "Si", "Si", "Si", "Si", "C", "C", "C", "C", "C", "C", "C", "Si", "Si", "Si", "Si", "Si", "Si", "Si", "C", "C", "C", "C", "C", "C", "C", "Si", "Si", "Si", "Si", "Si", "Si", "Si", "C", "C", "C", "C", "C", "C", "C", "Si", "Si", "Si", "Si", "Si", "Si", "Si", "C", "C", "C", "C", "C", "C", "C", "Si", "Si", "Si", "Si", "Si", "Si", "Si", "C", "C", "C", "C", "C", "C", "C", "Si", "Si", "Si", "Si", "Si", "Si", "Y", "Ni", "Ni", "Ni", "Ni", "Y", "Y", "Ni", "Y", "Y", "Ni", "Y", "Y", "Ni", "Ni", "Ni", "Ni", "Y", "Y", "Y", "Y", "Ni", "Ni", "Ni", "Ni", "Y", "Y", "Y", "Y", "Ni", "Ni", "Ni", "Ni", "Y", "Y"], "cartesian_positions_angstrom": [[-0.69, 7.167, -14.926], [-4.119, 1.449, -14.773], [-0.631, 3.958, -14.781], [-3.549, 4.267, -14.476], [2.692, 3.736, -12.994], [-1.506, 1.223, -12.834], [-5.874, 3.43, -12.714], [-1.55, 6.009, -12.638], [-3.052, 3.593, -11.992], [1.603, 6.201, -11.926], [-0.018, 3.552, -11.916], [4.582, 4.472, -10.463], [-4.554, 4.482, -10.39], [0.042, 1.794, -10.39], [-3.126, 1.784, -10.376], [0.017, 7.082, -10.361], [1.501, 4.464, -10.35], [-1.54, 4.363, -10.322], [-1.538, 0.916, -9.829], [-1.562, 6.195, -9.826], [-6.114, 3.557, -9.807], [3.063, 3.585, -9.794], [-3.086, 3.539, -9.713], [1.526, 6.215, -9.688], [0.008, 3.543, -9.694], [-1.538, 0.897, -7.897], [-1.546, 6.213, -7.896], [-6.139, 3.556, -7.884], [3.076, 3.563, -7.877], [-3.08, 3.548, -7.836], [1.537, 6.218, -7.828], [0.002, 3.55, -7.83], [-7.69, 2.667, -7.291], [-3.08, 5.335, -7.264], [3.088, 5.332, -7.256], [1.548, 2.662, -7.254], [-0.01, 5.333, -7.246], [-1.539, 2.659, -7.246], [-4.619, 2.667, -7.24], [-4.617, 2.667, -5.341], [-3.075, 5.334, -5.353], [-1.538, 2.66, -5.344], [-0.005, 5.332, -5.345], [0.001, 0.002, -5.365], [1.544, 2.663, -5.348], [3.083, 5.329, -5.349], [-6.157, 3.552, -4.726], [3.079, 3.553, -4.725], [-3.075, 3.555, -4.725], [-1.54, 6.222, -4.727], [-1.534, 0.886, -4.726], [0.001, 3.552, -4.726], [1.54, 6.216, -4.726], [-6.153, 3.553, -2.831], [3.077, 3.553, -2.831], [-3.077, 3.553, -2.831], [-1.538, 6.217, -2.831], [-1.538, 0.888, -2.831], [0.0, 3.553, -2.831], [1.538, 6.217, -2.831], [0.0, 1.776, -2.204], [1.538, 4.441, -2.204], [-4.615, 4.441, -2.204], [4.615, 4.441, -2.204], [-3.077, 1.776, -2.204], [-1.538, 4.441, -2.204], [0.0, 7.105, -2.204], [0.0, 1.776, -0.317], [1.538, 4.441, -0.317], [-4.615, 4.441, -0.317], [4.615, 4.441, -0.317], [-3.077, 1.776, -0.317], [-1.538, 4.441, -0.317], [0.0, 7.105, -0.317], [-4.615, 2.664, 0.307], [-3.077, 5.329, 0.307], [-1.538, 2.664, 0.307], [0.0, 5.329, 0.307], [0.0, 0.0, 0.307], [1.538, 2.664, 0.307], [3.077, 5.329, 0.307], [-4.615, 2.664, 2.2], [-3.077, 5.329, 2.2], [-1.538, 2.664, 2.2], [0.0, 5.329, 2.2], [0.0, 0.0, 2.2], [1.538, 2.664, 2.2], [3.077, 5.329, 2.2], [0.0, 1.776, 2.831], [1.538, 4.441, 2.831], [-4.615, 4.441, 2.831], [4.615, 4.441, 2.831], [-3.077, 1.776, 2.831], [-1.538, 4.441, 2.831], [0.0, 7.105, 2.831], [-0.001, 1.774, 4.716], [1.543, 4.438, 4.723], [-4.616, 4.441, 4.721], [4.613, 4.436, 4.721], [-3.077, 1.776, 4.718], [-1.537, 4.439, 4.717], [-0.0, 7.103, 4.721], [-6.156, 3.552, 5.346], [3.079, 3.548, 5.365], [-3.077, 3.555, 5.344], [-1.541, 6.213, 5.348], [-1.54, 0.885, 5.342], [0.002, 3.549, 5.343], [1.541, 6.216, 5.349], [0.002, 3.544, 7.228], [-1.544, 0.878, 7.227], [-6.161, 3.557, 7.232], [-3.077, 3.559, 7.23], [-1.544, 6.206, 7.236], [1.548, 6.214, 7.237], [3.082, 3.546, 7.268], [-4.619, 2.674, 7.843], [0.002, 5.323, 7.842], [-1.546, 2.656, 7.84], [-1.543, 7.983, 7.855], [1.531, 2.662, 7.88], [3.085, 5.326, 7.881], [-3.067, 5.318, 7.908], [-4.623, 2.687, 9.719], [0.001, 5.321, 9.717], [-1.556, 2.653, 9.714], [-1.542, 7.98, 9.74], [1.551, 2.686, 9.792], [3.102, 5.296, 9.797], [-3.088, 5.325, 9.842], [1.545, 6.234, 10.294], [-6.177, 3.553, 10.364], [-0.038, 3.556, 10.352], [-1.51, 0.896, 10.392], [-3.09, 3.512, 10.42], [-1.499, 6.208, 10.416], [3.075, 3.547, 10.426], [1.459, 6.476, 12.118], [-6.355, 3.353, 12.237], [-0.367, 3.503, 12.212], [-1.342, 1.146, 12.295], [-1.12, 6.293, 12.311], [-2.951, 3.207, 12.369], [3.086, 3.435, 12.862], [0.632, 4.991, 13.468], [3.056, 6.133, 13.611], [0.578, 2.177, 13.743], [5.633, 5.035, 13.779], [-5.077, 2.563, 14.59], [-1.84, 4.777, 14.632], [4.287, 4.198, 15.739], [-1.634, 1.578, 15.892], [1.495, 4.364, 15.953], [1.105, 1.573, 16.11], [-1.0, 7.009, 17.215], [-4.015, 4.463, 17.32], [1.897, 6.935, 17.305], [-1.143, 4.142, 17.366], [0.694, 5.171, 18.64], [-2.397, 2.507, 18.648], [3.53, 5.016, 18.774], [0.464, 2.299, 18.77], [-4.952, 2.295, 19.985], [-1.819, 4.999, 20.042], [-1.631, 7.806, 20.108], [-4.677, 5.179, 20.09], [4.238, 4.221, 21.491], [1.125, 1.498, 21.463], [1.37, 4.348, 21.57], [-1.704, 1.742, 21.495], [-0.885, 7.016, 22.873], [-4.052, 4.345, 22.747], [1.927, 6.822, 22.808], [-1.153, 4.2, 22.861], [0.657, 5.082, 24.377], [-2.343, 2.51, 24.183], [3.606, 5.06, 24.257], [0.422, 2.266, 24.388]]}, "structure_relaxed_in_r2scan": {"lattice_angstrom": [[6.153, 5.329, 0.0], [-7.692, 2.664, 0.0], [-4.049, -1.809, 40.336]], "species": ["Ni", "Y", "Y", "Ni", "Y", "Y", "Y", "Y", "Ni", "Ni", "Ni", "Si", "Si", "Si", "Si", "Si", "Si", "Si", "C", "C", "C", "C", "C", "C", "C", "Si", "Si", "Si", "Si", "Si", "Si", "Si", "C", "C", "C", "C", "C", "C", "C", "Si", "Si", "Si", "Si", "Si", "Si", "Si", "C", "C", "C", "C", "C", "C", "C", "Si", "Si", "Si", "Si", "Si", "Si", "Si", "C", "C", "C", "C", "C", "C", "C", "Si", "Si", "Si", "Si", "Si", "Si", "Si", "C", "C", "C", "C", "C", "C", "C", "Si", "Si", "Si", "Si", "Si", "Si", "Si", "C", "C", "C", "C", "C", "C", "C", "Si", "Si", "Si", "Si", "Si", "Si", "Si", "C", "C", "C", "C", "C", "C", "C", "Si", "Si", "Si", "Si", "Si", "Si", "Si", "C", "C", "C", "C", "C", "C", "C", "Si", "Si", "Si", "Si", "Si", "Si", "Si", "C", "C", "C", "C", "C", "C", "C", "Si", "Si", "Si", "Si", "Si", "Si", "Y", "Ni", "Ni", "Ni", "Ni", "Y", "Y", "Ni", "Y", "Y", "Ni", "Y", "Y", "Ni", "Ni", "Ni", "Ni", "Y", "Y", "Y", "Y", "Ni", "Ni", "Ni", "Ni", "Y", "Y", "Y", "Y", "Ni", "Ni", "Ni", "Ni", "Y", "Y"], "cartesian_positions_angstrom": [[-0.783, 7.188, -14.92], [-4.16, 1.438, -14.724], [-0.667, 3.952, -14.753], [-3.593, 4.269, -14.476], [2.693, 3.725, -12.991], [-1.46, 1.198, -12.858], [-5.879, 3.445, -12.711], [-1.538, 6.037, -12.63], [-3.064, 3.552, -11.984], [1.597, 6.222, -11.926], [-0.007, 3.55, -11.912], [4.585, 4.484, -10.486], [-4.56, 4.488, -10.385], [0.045, 1.75, -10.427], [-3.114, 1.782, -10.373], [0.015, 7.094, -10.376], [1.515, 4.462, -10.353], [-1.532, 4.365, -10.329], [-1.539, 0.913, -9.805], [-1.558, 6.197, -9.827], [-6.106, 3.556, -9.784], [3.076, 3.586, -9.772], [-3.081, 3.543, -9.707], [1.528, 6.217, -9.688], [0.015, 3.524, -9.707], [-1.539, 0.897, -7.894], [-1.543, 6.212, -7.905], [-6.137, 3.557, -7.884], [3.077, 3.565, -7.875], [-3.078, 3.549, -7.834], [1.539, 6.217, -7.832], [0.006, 3.545, -7.844], [-7.688, 2.665, -7.285], [-3.077, 5.335, -7.257], [3.086, 5.333, -7.245], [1.548, 2.663, -7.246], [-0.008, 5.329, -7.248], [-1.536, 2.66, -7.24], [-4.616, 2.666, -7.232], [-4.616, 2.667, -5.342], [-3.075, 5.333, -5.353], [-1.536, 2.66, -5.346], [-0.004, 5.33, -5.351], [0.002, -0.0, -5.367], [1.543, 2.664, -5.35], [3.082, 5.33, -5.349], [-6.156, 3.552, -4.724], [3.079, 3.553, -4.722], [-3.075, 3.555, -4.722], [-1.538, 6.221, -4.726], [-1.534, 0.886, -4.724], [0.002, 3.552, -4.723], [1.539, 6.216, -4.723], [-6.153, 3.553, -2.831], [3.077, 3.553, -2.831], [-3.077, 3.553, -2.831], [-1.538, 6.217, -2.831], [-1.538, 0.888, -2.831], [0.0, 3.553, -2.831], [1.538, 6.217, -2.831], [0.0, 1.776, -2.204], [1.538, 4.441, -2.204], [-4.615, 4.441, -2.204], [4.615, 4.441, -2.204], [-3.077, 1.776, -2.204], [-1.538, 4.441, -2.204], [0.0, 7.105, -2.204], [0.0, 1.776, -0.317], [1.538, 4.441, -0.317], [-4.615, 4.441, -0.317], [4.615, 4.441, -0.317], [-3.077, 1.776, -0.317], [-1.538, 4.441, -0.317], [0.0, 7.105, -0.317], [-4.615, 2.664, 0.307], [-3.077, 5.329, 0.307], [-1.538, 2.664, 0.307], [0.0, 5.329, 0.307], [0.0, 0.0, 0.307], [1.538, 2.664, 0.307], [3.077, 5.329, 0.307], [-4.615, 2.664, 2.2], [-3.077, 5.329, 2.2], [-1.538, 2.664, 2.2], [0.0, 5.329, 2.2], [0.0, 0.0, 2.2], [1.538, 2.664, 2.2], [3.077, 5.329, 2.2], [0.0, 1.776, 2.831], [1.538, 4.441, 2.831], [-4.615, 4.441, 2.831], [4.615, 4.441, 2.831], [-3.077, 1.776, 2.831], [-1.538, 4.441, 2.831], [0.0, 7.105, 2.831], [-0.002, 1.776, 4.718], [1.542, 4.44, 4.724], [-4.617, 4.444, 4.722], [4.613, 4.438, 4.722], [-3.077, 1.778, 4.72], [-1.538, 4.442, 4.719], [-0.001, 7.105, 4.724], [-6.157, 3.555, 5.344], [3.078, 3.551, 5.36], [-3.078, 3.558, 5.341], [-1.541, 6.216, 5.346], [-1.54, 0.886, 5.339], [0.001, 3.551, 5.341], [1.541, 6.218, 5.346], [0.004, 3.55, 7.229], [-1.546, 0.881, 7.226], [-6.163, 3.562, 7.233], [-3.079, 3.565, 7.229], [-1.543, 6.212, 7.238], [1.547, 6.218, 7.237], [3.081, 3.552, 7.265], [-4.621, 2.678, 7.838], [0.002, 5.328, 7.842], [-1.547, 2.661, 7.826], [-1.547, 7.99, 7.853], [1.532, 2.666, 7.877], [3.083, 5.333, 7.88], [-3.066, 5.325, 7.898], [-4.625, 2.686, 9.716], [-0.002, 5.328, 9.722], [-1.555, 2.658, 9.699], [-1.545, 7.99, 9.742], [1.552, 2.686, 9.797], [3.099, 5.298, 9.803], [-3.09, 5.337, 9.836], [1.543, 6.238, 10.305], [-6.177, 3.548, 10.37], [-0.04, 3.557, 10.344], [-1.517, 0.912, 10.4], [-3.089, 3.52, 10.399], [-1.494, 6.222, 10.415], [3.075, 3.55, 10.428], [1.489, 6.436, 12.125], [-6.312, 3.364, 12.242], [-0.349, 3.472, 12.194], [-1.39, 1.162, 12.303], [-1.154, 6.297, 12.307], [-2.938, 3.299, 12.315], [3.119, 3.397, 12.871], [0.637, 4.953, 13.452], [3.041, 5.997, 13.649], [0.575, 2.176, 13.72], [5.642, 5.077, 13.765], [-5.077, 2.509, 14.57], [-1.817, 4.822, 14.612], [4.279, 4.234, 15.791], [-1.596, 1.587, 15.874], [1.509, 4.325, 15.929], [1.126, 1.542, 16.061], [-0.992, 7.027, 17.203], [-4.003, 4.458, 17.283], [1.926, 6.91, 17.324], [-1.116, 4.142, 17.387], [0.699, 5.176, 18.609], [-2.374, 2.512, 18.621], [3.541, 4.998, 18.746], [0.5, 2.286, 18.754], [-4.934, 2.289, 19.976], [-1.815, 4.984, 20.042], [-1.629, 7.8, 20.126], [-4.678, 5.163, 20.119], [4.264, 4.191, 21.459], [1.137, 1.487, 21.43], [1.373, 4.344, 21.577], [-1.708, 1.736, 21.477], [-0.889, 7.014, 22.885], [-4.057, 4.362, 22.78], [1.932, 6.81, 22.86], [-1.171, 4.205, 22.9], [0.636, 5.128, 24.333], [-2.365, 2.525, 24.154], [3.607, 5.057, 24.279], [0.404, 2.272, 24.379]]}}], "notes_on_the_results": {"notes": ["the search could add or remove atoms at the chemical potentials given, as if from a reservoir, and the interface energy includes what that gained; had the two crystals been their only source, with pure elements left over, the same cells would give 1.28 J/m², or less if those elements reacted in turn"]}, "run_times": ["structure search with the learned potential PET-MAD, 2 runs (178 to 201 atoms): 655 to 1,097 s each on 16 vCPUs (AMD EPYC).", "r²SCAN relaxation in our DFT code, 2 runs (178 to 201 atoms): 233 to 572 s each on 16 vCPUs (Intel Xeon).", "r²SCAN single point in our DFT code (201 atoms): 1,757 s on 16 vCPUs (Intel Xeon).", "r²SCAN single point in our DFT code (178 atoms): 212 s on 16 vCPUs (Intel Xeon)."]}